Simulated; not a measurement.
{"formula": "BeAl6O10", "space_group": "P2_1/c", "property": "relaxed structure and ground state", "method": {"name": "MS2", "program": "VASP 6.6.1", "in_general": "The crystal is relaxed with density functional theory in VASP, a plane-wave PAW code, using MS2, a meta-GGA functional, with spin. DFT starts from a learned potential's guess (PET-MAD or PET-OMat) where that lies near the starting structure, and from the starting structure too where the guess goes far. A few collinear magnetic orders are tried wherever a moment survives, and the relaxation keeps the starting symmetry unless such an order lowers it. All this is at 0 K, for perfectly ordered crystals, without zero-point energy, spin–orbit coupling, a Hubbard U or long-range dispersion forces. VASP gives the energies, forces and stresses, and our own optimiser moves the atoms and the cell, with the stress corrected for the finite cutoff. In our tests, runs on one structure settled in states up to 0.17 eV per atom apart, and volumes were up to 8% too small."}, "structure": {"cell": {"a": 8.912, "b": 13.807, "c": 9.544, "beta": 90.03}, "sites": [["Be", "4e", 0.1557, 0.1444, 0.1257], ["Be", "4e", 0.3443, 0.6453, 0.3725], ["Al", "4e", 0.0583, 0.1493, 0.4589], ["Al", "4e", 0.1229, 0.6407, 0.5449], ["Al", "4e", 0.1294, 0.5412, 0.28], ["Al", "4e", 0.1302, 0.7483, 0.2942], ["Al", "4e", 0.1401, 0.5421, 0.8069], ["Al", "4e", 0.1451, 0.1557, 0.7903], ["Al", "4e", 0.3541, 0.6552, 0.0388], ["Al", "4e", 0.3653, 0.0398, 0.0301], ["Al", "4e", 0.3658, 0.0427, 0.5581], ["Al", "4e", 0.3699, 0.2483, 0.0455], ["Al", "4e", 0.3766, 0.1405, 0.2948], ["Al", "4e", 0.4435, 0.6489, 0.7055], ["O", "4e", 0.0005, 0.059, 0.8521], ["O", "4e", 0.0048, 0.7432, 0.631], ["O", "4e", 0.0074, 0.0495, 0.3627], ["O", "4e", 0.0088, 0.6556, 0.8686], ["O", "4e", 0.0195, 0.6464, 0.3764], ["O", "4e", 0.2416, 0.6489, 0.7109], ["O", "4e", 0.2454, 0.0559, 0.7098], ["O", "4e", 0.2448, 0.15, 0.9707], ["O", "4e", 0.2442, 0.2377, 0.2059], ["O", "4e", 0.2486, 0.5557, 0.4471], ["O", "4e", 0.2486, 0.0536, 0.1995], ["O", "4e", 0.2537, 0.651, 0.2183], ["O", "4e", 0.2553, 0.7383, 0.4545], ["O", "4e", 0.2586, 0.5521, 0.9608], ["O", "4e", 0.26, 0.1498, 0.461], ["O", "4e", 0.4802, 0.1484, 0.1281], ["O", "4e", 0.4921, 0.1535, 0.62], ["O", "4e", 0.4937, 0.5495, 0.6085], ["O", "4e", 0.4952, 0.2431, 0.3829], ["O", "4e", 0.4975, 0.5592, 0.1049]], "relaxed_in": "MS2", "starting_structure": "a measured one from the Crystallography Open Database", "before_relaxation": {"space_group": "P2_1/c", "cell": {"a": 8.924, "b": 13.812, "c": 9.548, "beta": 90.03}, "sites": [["Be", "4e", 0.1557, 0.1441, 0.1254], ["Be", "4e", 0.3444, 0.645, 0.3722], ["Al", "4e", 0.0586, 0.1494, 0.4588], ["Al", "4e", 0.1229, 0.6407, 0.5451], ["Al", "4e", 0.1289, 0.5412, 0.2797], ["Al", "4e", 0.1301, 0.7484, 0.2944], ["Al", "4e", 0.1405, 0.542, 0.8074], ["Al", "4e", 0.1456, 0.1559, 0.7904], ["Al", "4e", 0.3535, 0.6554, 0.0389], ["Al", "4e", 0.3653, 0.0397, 0.0301], ["Al", "4e", 0.3657, 0.0426, 0.5586], ["Al", "4e", 0.3702, 0.2484, 0.0456], ["Al", "4e", 0.3768, 0.1405, 0.2951], ["Al", "4e", 0.4433, 0.6489, 0.7055], ["O", "4e", 0.0005, 0.059, 0.852], ["O", "4e", 0.0046, 0.7432, 0.6312], ["O", "4e", 0.008, 0.0497, 0.3624], ["O", "4e", 0.0087, 0.6556, 0.8692], ["O", "4e", 0.02, 0.6464, 0.3767], ["O", "4e", 0.2416, 0.6487, 0.7108], ["O", "4e", 0.245, 0.0557, 0.7097], ["O", "4e", 0.2454, 0.1501, 0.9704], ["O", "4e", 0.2447, 0.2379, 0.206], ["O", "4e", 0.2482, 0.5555, 0.4472], ["O", "4e", 0.2492, 0.0535, 0.1999], ["O", "4e", 0.2531, 0.651, 0.2179], ["O", "4e", 0.2548, 0.7387, 0.4546], ["O", "4e", 0.259, 0.552, 0.961], ["O", "4e", 0.2604, 0.1498, 0.461], ["O", "4e", 0.4797, 0.1485, 0.1285], ["O", "4e", 0.4919, 0.1533, 0.6204], ["O", "4e", 0.4936, 0.5497, 0.608], ["O", "4e", 0.4957, 0.2431, 0.3832], ["O", "4e", 0.4972, 0.5592, 0.1052]]}}, "values": {"volume_Å3_per_atom": 8.64, "density_g_per_cm3": 3.74, "formation_energy_eV_per_atom": -3.121, "band_gap_eV": 5.98, "least_direct_gap_eV": 5.98, "magnetic_order": "none"}, "measured": ["The calculation began from the structure of COD 1531069 (Alimpiev et al., Journal of Crystal Growth, 2002)."], "notes_on_the_results": {"notes": ["Relaxed BeAl₆O₁₀: space group P2_1/c, 136 atoms in the primitive cell, 8.64 Å³ per atom, 3.74 g/cm³", "Neighbours: Be1 and Be2 have 4 O at 1.56 to 1.70 Å [BeO₄ tetrahedron, angles 97 to 122°]. Al1 and Al12 have 4 O at 1.72 to 1.80 Å [AlO₄ tetrahedron, angles 106 to 117°]. Al2, Al3, Al4, Al8, Al10 and Al11 have 6 O at 1.82 to 2.04 Å [AlO₆ octahedron, uneven bonds, angles 79 to 104°]. Al5, Al6, Al7 and Al9 have 6 O at 1.81 to 2.04 Å [AlO₆ octahedron, uneven bonds, angles 77 to 105°]. O1, O2, O4, O17, O19 and O20 have 4 Al at 1.75 to 2.04 Å. O3 and O18 have 3 Al at 1.72 to 1.84 Å. O5, O8, O9, O10, O11, O12, O13 and O16 have 1 Be at 1.56 to 1.70 Å and 3 Al at 1.84 to 2.04 Å. O6 and O15 have 4 Al at 1.80 to 1.98 Å. O7 and O14 have 3 Al at 1.81 to 1.87 Å. The shortest Be–Al distance is 2.49 Å and Al–Al 2.70 Å.", "Formation energy: −3.121 eV per atom, from hcp Be (space group P6_3/mmc), fcc Al (space group Fm-3m) and O₂ molecules.", "Magnetism: no moments survive from a start with parallel spins.", "Band gap (MS2): 5.98 eV, direct, at Γ."]}, "run_times": {"this_calculation": ["The learned potential PET-MAD, first guess at the structure, which DFT may not use (136 atoms): 37 s on 4 vCPUs (AMD EPYC).", "VASP, MS2 single point, 2 runs (136 atoms): 47 min (4 k-points, spin-polarised, light settings) and 76 min (24 k-points) on 16 vCPUs (AMD EPYC).", "The learned potential PET-OMat, finite-difference Hessian to precondition DFT's relaxation (136 atoms): 85 s on 4 vCPUs (AMD EPYC).", "VASP, MS2 relaxation (136 atoms, 4 k-points, 3 steps): 32 min on 32 vCPUs (AMD EPYC).", "VASP, MS2 single point with band energies (136 atoms, 8 k-points, bands at 70 k-points): 5.8 h on 16 vCPUs (AMD EPYC).", "Together these used 143 vCPU-hours."]}}